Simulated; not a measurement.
{"formula": "CuF2", "space_group": "P2_1/c", "property": "relaxed structure and ground state", "method": {"name": "rVV10", "program": "VASP 6.6.1", "in_general": "The crystal is relaxed with density functional theory in VASP, a plane-wave PAW code, using rVV10, a nonlocal van der Waals functional, with spin. DFT starts from a learned potential's guess (PET-MAD or PET-OMat) where that lies near the starting structure, and from the starting structure too where the guess goes far. A few collinear magnetic orders are tried wherever a moment survives, and the relaxation keeps the starting symmetry unless such an order lowers it. All this is at 0 K, for perfectly ordered crystals, without zero-point energy, spin–orbit coupling or a Hubbard U. VASP gives the energies, forces and stresses, and our own optimiser moves the atoms and the cell, with the stress corrected for the finite cutoff."}, "values": {"volume_Å3_per_atom": 11.98, "density_g_per_cm3": 4.69, "formation_energy_eV_per_atom": -1.666, "band_gap_eV": 0.59, "least_direct_gap_eV": 0.83, "magnetic_order": "antiferromagnetic", "net_spin_moment_μB_per_formula_unit": 0.0, "largest_atomic_spin_moment_μB": 0.64}, "structure": {"cell": {"a": 3.37, "b": 4.6, "c": 5.379, "beta": 120.48}, "sites": [["Cu", "2a", 0, 0, 0], ["F", "4e", 0.2501, 0.1986, 0.7898]], "relaxed_in": "rVV10", "starting_structure": "a measured one from the Crystallography Open Database", "before_relaxation": {"space_group": "P2_1/c", "cell": {"a": 3.309, "b": 4.569, "c": 5.362, "beta": 121.11}, "sites": [["Cu", "2a", 0, 0, 0], ["F", "4e", 0.2558, 0.2032, 0.7951]]}}, "measured": ["Measured at an unlisted temperature: a = 3.309 Å, b = 4.569 Å, c = 5.362 Å and β = 121.11° (Fischer et al., Journal of Physics and Chemistry of Solids 35, 1683, 1974; COD 1533167). The relaxed volume is 3.5% larger. In the measured cell, the relaxed fractional coordinates put every atom within 0.04 Å of its measured place."], "notes_on_the_results": {"notes": ["Relaxed CuF₂: space group P2_1/c, 6 atoms in the primitive cell, 11.98 Å³ per atom, 4.69 g/cm³", "Neighbours: Cu has 6 F (2 at 1.93, 2 at 1.95 and 2 at 2.37 Å) [CuF₆ octahedron, uneven bonds, angles 78 to 102°]. F has 3 Cu (1 at 1.93, 1 at 1.95 and 1 at 2.37 Å, the nearest two 132° apart). The shortest Cu–Cu distance is 3.37 Å.", "The strongest bonds, judged by their lengths, form a three-dimensional network, which would be layers without the Cu–F bonds of 2.37 Å or more.", "Formation energy: −1.666 eV per atom, from fcc Cu (space group Fm-3m) and F₂ molecules.", "Magnetism: antiferromagnetic, with no net moment. Spins are opposed in all of the Cu–Cu pairs at 3.37 Å and in all at 3.54 Å. The spins form alternating (1 0 −2) layers, 2.5 Å apart. The moments within atomic spheres, whose radii are about 0.4 of each atom's shortest bond and so grow with it, are Cu ±0.64 μB.", "This is the lowest state found from 11 collinear starts. On the structure relaxed from parallel spins, rougher runs with fewer k-points give the states these energies in meV per Cu, by the share of Cu–Cu pairs that are opposed: this order (all at 3.35 Å, all at 3.54 Å and none at 4.58 Å), −25; none at 3.35 Å, all at 3.54 Å and none at 4.58 Å, −15.5; none at 3.35 Å, half at 3.54 Å and all at 4.58 Å, −15.4; none at 3.35 Å, half at 3.54 Å and none at 4.58 Å, −13.9; parallel, 0. With each relaxed and with the full k-points, this state lies 34 meV per Cu below parallel spins. The list leaves out further states, from −3.5 up. In the list, the state at 0 is a metal.", "Band gap (rVV10): 0.59 eV, indirect. The least direct gap is 0.83 eV. That is in the zone of the magnetic cell, which is twice as large as the crystal's primitive cell and folds its bands."]}, "run_times": {"this_calculation": ["VASP, rVV10 single point, 17 runs: from 23 s (6 atoms, 200 k-points, light settings) to 1.9 min (12 atoms, 96 k-points, spin-polarised, light settings) on 16 vCPUs, summing to 17 min.", "The learned potential PET-OMat, finite-difference Hessian to precondition DFT's relaxation, 4 runs: from 8 s (12 atoms) to 11 s (6 atoms) on 4 vCPUs (AMD EPYC), summing to 39 s.", "VASP, rVV10 relaxation, 4 runs (spin-polarised): from 3.5 min (12 atoms, 150 k-points, 3 steps) to 5.0 min (6 atoms, 280 k-points, 5 steps) on 16 vCPUs (AMD EPYC), summing to 18 min.", "VASP, rVV10 single point with band energies (12 atoms, 150 k-points, bands at 275 k-points, spin-polarised): 7.3 min on 16 vCPUs (AMD EPYC).", "Together these used 11 vCPU-hours."]}}